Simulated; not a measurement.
{"formula": "FeNi2Au", "space_group": "Pmmm", "property": "orbital make-up of the electronic states", "method": {"name": "r²SCAN, with Löwdin's projections of the states", "program": "our DFT code", "known_error": "In our tests on 61 crystals, our DFT code and VASP agreed within 0.05 eV on a centre and 1 point on a share nine times in ten, but another choice of orbitals often changes a share by 10 to 60% of itself, and typically moves a centre by 0.1 eV, or by 0.3 for an early metal's d and 0.7 for a metal's p."}, "notes": ["Our DFT code projects the states on free atoms' orbitals, made orthogonal by Löwdin's method, and our own script averages over energy, so counts and shares are approximate.", "A shell's centre is the mean energy of the middle 80% of its filled states, over all its element's atoms, and its marks are the means around their 10% and 90% points. Its count includes its share of the bonds, so a formally empty shell has one too.", "Energies are from the Fermi level, and states are counted down to −12 eV. A shell may have gaps between its marks, so its centre is a mean and needn't be a level. Weight in a distant band can pull a mark far out, and the centre too.", "Densities of states are of both spins, and are converged to about 5%, except beside narrow peaks and in dips. Those at the Fermi level are averaged over about 0.1 eV, so beside a steep edge they take in its tail.", "The rest of the states lies in shells that aren't named, such as most elements' outer s, or in no orbital, as between the atoms. Most metals' empty p shells aren't projected on, so their neighbours' counts and shares take in part of that weight.", "These states are calculated without spin–orbit coupling, which would split Au 5d.", "The remaining notes are on the crystal's structure and ground state.", "r²SCAN puts the magnetic metals Cr, Fe and Co too low in energy beside many of their compounds, so one that has been made can seem unstable, most of all where that element is among its competing phases.", "r²SCAN can give a metal moments that are too large, or that the real one lacks, and can choose the wrong order."], "structure": {"cell": {"a": 2.756, "b": 3.228, "c": 5.723}, "sites": [["Fe", "1a", 0, 0, 0], ["Ni", "2t", 0.5, 0.5, 0.2178], ["Au", "1c", 0, 0, 0.5]], "relaxed_in": "r²SCAN", "starting_structure": "a calculated one from the Alexandria database"}, "values": {"filled_shells": {"Fe 3d": {"electrons_per_atom": 6.6, "centre_eV": -3.65, "lower_mark_eV": -5.5, "upper_mark_eV": -1.5}, "Ni 3d": {"electrons_per_atom": 8.8, "centre_eV": -2.16, "lower_mark_eV": -4.3, "upper_mark_eV": -0.9}, "Au 5d": {"electrons_per_atom": 9.7, "centre_eV": -5.0, "lower_mark_eV": -6.6, "upper_mark_eV": -2.3}}, "states_at_the_fermi_level_per_eV_per_atom": 0.48, "mean_states_per_eV_per_atom_in_ranges_from_the_fermi_level": {"−1.5 to 0 eV": 1.07, "−0.3 to 0 eV": 0.43, "0 to 0.3 eV": 0.62, "0 to 1.5 eV": 0.85}, "shares_at_the_fermi_level_percent": {"Ni 3d": 48, "Fe 3d": 22, "Au 5d": 5, "the rest": 25}, "states_at_the_fermi_level_per_eV_per_atom_of_its_element": {"Fe 3d": 0.42, "Ni 3d": 0.47, "Au 5d": 0.1}}, "ground_state": {"method": "r²SCAN", "program": "our DFT code", "energy_above_hull_meV_per_atom": 78, "magnetic_order": "ferromagnetic"}, "notes_on_the_results": {"notes": ["Within 1.5 eV of the Fermi level the density of states, per eV and atom and averaged over about 0.1 eV, is highest (2.27) at the lower end of that range. Within 1.5 eV of the Fermi level it is lowest (0.43) at −0.20 eV."]}, "run_times": {"this_property": ["Our DFT code, r²SCAN single point with density of states (4 atoms, 858 k-points, 5,760-point k-mesh for the density of states, spin-polarised): 70 s on 16 vCPUs (Intel Xeon)."]}}